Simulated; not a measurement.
{"title": "HBr turning NH₂ into NH₃, on GaN(10-10), with one F on each top Ga and one H on each top N (after 1 HBr)", "sort": "an anion's removal by an acid", "process": "chemical etching, by neutral molecules or atoms in a vacuum, with no ions, light or solvent", "equation": "*Ga + *NH₂ + HBr(g) → *Ga–Br + NH₃(g)", "notation": "A star marks an atom that is bound to the rest of the solid, a dot a dangling bond, and (g) one molecule or atom in the gas. A cation is written with every halogen that touches it, shared ones included, and without its other anions, so that isn't its valence.", "surface": "GaN(10-10), with one F on each top Ga and one H on each top N. The surface had already been through *Ga + *NH + HBr(g) → *Ga–Br + *NH–H. Each earlier step gave the lowest such product that a search found, whatever its barrier.", "molecules": ["HBr, hydrogen bromide"], "series": [{"series": "A molecule parts over two of the surface's atoms (the etchant: HBr; the proton's relay: none; the earlier steps: 1 × HBr on one anion; the atoms to which its halves are drawn: a cation and NH₂)", "what_changes": "the surface and its site", "here": "GaN(10-10), with one F on each top Ga and one H on each top N; Ga and NH₂"}], "method": {"slab": "The slab was cut from the bulk crystal, with 4 bilayers and the same ending on its back. That and the lowest 2 bilayers are held. The best arrangements from annealing with the learned potential PET-MAD-S were at most 0.01 eV lower in DFT. For this record DFT relaxed all but the 60 held atoms of the slab's 122 (Ga₄₈N₄₈H₁₃BrF₁₂), in a periodic cell of 10.85 by 10.35 Å at 118° (0.99 nm²) that is 27.5 Å high. The cell's sides and the held atoms' places were set beforehand, with our DFT code, another plane-wave PAW code.", "dft": "Plane-wave PAW DFT in VASP 6.6.1, with a cutoff of 500 eV, the Γ point alone, Gaussian smearing of 0.01 eV and a dipole correction. Each gas is one molecule in a box, at the same cutoff. The PAW datasets are VASP's Br_GW, F_GW_new, Ga_d, H_GW and N_GW_new, whose projectors are applied in real space on slabs. Structures were converged on r²SCAN+rVV10's own forces, to 0.03 eV/Å unless a doubt says otherwise, by our optimiser, in which a learned potential only chooses the next point. A few later relaxations took BFGS steps instead. Each energy is then a single point from a fresh start, with its total moment held at a whole number. Where a closed shell on a slab had orbitals that polarise easily, or a narrow gap, a start with opposed moments was tried too, and a triplet if that won, if the gap was narrow or, in r²SCAN+rVV10, if one atom had filled and empty levels close together. A molecule with a small gap was tried at other total moments. Other methods began from r²SCAN+rVV10's moments, and on a slab kept an open shell's total. The lowest state is given, and that search can miss a lower one. The values in HSE06-D3(BJ), rev-vdW-DF2 and RPBE are such single points on r²SCAN+rVV10's structures, and not those methods' own minima or saddles. RPBE has no dispersion term, so can put a state that dispersion binds, as it does a large adsorbed molecule, far too high. Short launches in RPBE start each run, seed its spins, and print the charges of r²SCAN+rVV10's orbitals, which they then hold still. Their energies and forces, of which VASP can warn, aren't used. HSE06's exact exchange is on VASP's coarser grid (PRECFOCK = Fast), which by an estimate puts about 1% of such cases off by 0.02 to 0.05 eV, or over 10% of a small value.", "search": "Paths were searched with the potential PET-MAD (PET-MAD-S 1.6, learned from r²SCAN without spin), with D3(BJ) added. From 2 choices of reacting atoms it relaxed 284 poses with the bonds half made, tried to climb from 3 of them to saddles, and drove the bonds from 78 other starts, and found 4 paths, repeats included. 3 of the lowest paths were then tried in DFT. A path, or another reaction altogether, may exist. Beside those counts, a second search from 22 new starts, with another learned potential, offered DFT two further paths. DFT also relaxed another form of the surface before the step, which a later test had reached.", "zero_point_terms": "They are harmonic, from the vibrations of 15 atoms at and around the reacting bonds, with all the others held. DFT's are from central differences of 0.03 Å, which soften the turning of an X–H, so that a free H₂'s or HF's reads up to about 200i cm⁻¹. "}, "known_errors": ["This sort of step hasn't been checked against measurements. Where 17 saddles from the same search were set against experiments, mostly for small molecules on silicon and metals, r²SCAN+rVV10's energy from the gas was off by 0.38 eV on average (70% of their mean size), and too low in 16. These checks, and any counts of repeated searches, are from calculations in our DFT code, another code. The quickest 26 of 28 steps that were searched afresh in both codes had the same sort of outcome, though in one a search found only a part of the path. Their r²SCAN+rVV10 barriers and other energies differed by a mean 0.018 eV (under 2%), and by at most 0.05 eV but for two reaction energies (0.13 and 0.28 eV), whose searches probably found different products. The other 2 weren't compared.", "In a random 44 steps with a whole barrier, a harder search from another seed moved that by a mean 0.04 eV (3%), and lowered no highest saddle by over 0.05 eV, but in two it found only a barrier 0.3 or 0.5 eV (5 or 48%) higher. Of eight with a partial or stray path, it lowered one by 1.05 eV (75% of those barriers' mean). Of 11 with no barrier, it gave a saddle in one. ", "Energies are electronic ones, extrapolated to no smearing, with no zero-point, thermal or entropy terms and no spin–orbit coupling. They hold for this slab and coverage, and the slab's size wasn't varied for this case.", "A surface that earlier steps prepared may not be in its lowest form. "], "reacting_bonds": {"mechanism_searched": "The molecule's Br goes to Ga. Its H goes to NH₂, which leaves as NH₃.", "where_the_product's_search_began": "over two bonded atoms", "bonds_to_form": ["Ga74–Br123", "N91–H124"], "bonds_to_break": ["Br123–H124"], "bonds_free_to_break_or_stay": ["N91–Ga74", "N91–Ga76"]}, "outcome": "No path for this step was found, so the barrier is unknown. The search ended thus: “It reacted in another way first.” The product is the lowest that a separate search with the potential found, relaxed by DFT. That was the first search's, and a lower one was then found.", "values": [{"quantity": "barrier", "definition": "No path was found.", "eV": null}, {"quantity": "adsorption energy", "definition": "The energy of the adsorbed complex less that of the reactants apart. It's negative where the gas binds, before it reacts. Only places near the reacting sites were searched.", "eV": {"r²SCAN+rVV10": -0.53, "HSE06-D3(BJ)": -0.55, "rev-vdW-DF2": -0.46, "RPBE": 0.01}, "agreement": "The slab's 3 methods with dispersion agree on the sign, and span 0.09 eV, or 17% of r²SCAN+rVV10's value.", "zero_point_term_to_add_eV": {"r²SCAN+rVV10": 0.04}}, {"quantity": "reaction energy"}, {"quantity": "reaction energy to the lowest product found"}, {"quantity": "reaction energy, from a lower form of the surface"}], "states": {"about": "All of these are r²SCAN+rVV10's, unless a key names another method. An atom's number is its place in the cell, and a bonded neighbour is any atom within about 1.3 times the sum of the covalent radii, which at a saddle can be a mere contact. Energies count from the surface before the step, with any arriving gas far away. Stiff vibrations are the harmonic ones above 1300 cm⁻¹, of the atoms around the reacting bonds alone. A slab's gap and edges are those of the whole thin slab at its k-points, surface states and underside included, so they aren't the material's own. Where a molecule has no bound empty level, its LUMO is a state of its box. The dipole is the whole cell's, and is positive where its positive end is on top. Bader's charges are from VASP's smooth valence density, in basins that critic2 found, and in tests lay up to 0.23 e from those of our DFT code (about 6% of Si's, and 10% of H's). ", "in_order": [{"state": "the surface before the step", "is": "a minimum", "lengths_Å": {"N91–Ga74": 1.96, "N91–Ga76": 1.93}, "stiff_vibrations_per_cm": [1671, 3057, 3248, 3348, 3356], "bonded_neighbours_Å": {"Ga74": "N80 1.92, N96 1.94, N67 1.94, N91 1.96", "Ga76": "N93 1.92, N82 1.93, N91 1.93, N69 1.94", "N91": "H122 1.03, H103 1.04, Ga76 1.93, Ga74 1.96"}, "bader_charges_e": {"Ga74": 1.64, "Ga76": 1.65, "N91": -1.49}, "gap_eV": {"r²SCAN+rVV10": 2.9, "HSE06-D3(BJ)": 3.85}, "band_edges_from_the_vacuum_eV": {"r²SCAN+rVV10": {"highest_filled": -8.14, "lowest_empty": -5.25}, "HSE06-D3(BJ)": {"highest_filled": -8.77, "lowest_empty": -4.92}}, "dipole_e_Å": -0.05}, {"state": "the arriving gas", "is": "a molecule of HBr", "lengths_Å": {"Br123–H124": 1.42}, "stiff_vibrations_per_cm": [2650], "bonded_neighbours_Å": {"Br123": "H124 1.42", "H124": "Br123 1.42"}, "bader_charges_e": {"Br123": -0.13, "H124": 0.13}, "homo_lumo_gap_eV": {"r²SCAN+rVV10": 6.77, "HSE06-D3(BJ)": 7.31}}, {"state": "the adsorbed complex", "is": "a minimum off the path, the lowest that was found with the gas whole, which may lie at another site", "energy_eV": -0.53, "lengths_Å": {"Br123–H124": 1.43, "H124–F99": 2.12, "Br123–H106": 2.66}, "stiff_vibrations_per_cm": [1672, 2527, 3062, 3255, 3338, 3357], "bonded_neighbours_Å": {"F99": "Ga87 1.78", "H106": "N94 1.03", "Br123": "H124 1.43", "H124": "Br123 1.43"}, "bader_charges_e": {"F99": -0.75, "H106": 0.49, "Br123": -0.16, "H124": 0.21, "sum over the atoms from the gas": 0.05}, "gap_eV": {"r²SCAN+rVV10": 2.9, "HSE06-D3(BJ)": 3.86}, "dipole_e_Å": 0.0}, {"state": "the surface after the step", "is": "a minimum", "lengths_Å": {"Ga74–Br123": 2.54}, "stiff_vibrations_per_cm": [3325, 3349], "bonded_neighbours_Å": {"Ga74": "N80 1.90, N96 1.90, N67 1.91, Br123 2.54", "Ga76": "N82 1.89, N93 1.90, N69 1.91, Br123 2.45", "Br123": "Ga76 2.45, Ga85 2.53, Ga74 2.54"}, "bader_charges_e": {"Ga74": 1.56, "Ga76": 1.56, "Br123": -0.43}, "gap_eV": {"r²SCAN+rVV10": 2.81, "HSE06-D3(BJ)": 3.73}, "band_edges_from_the_vacuum_eV": {"r²SCAN+rVV10": {"highest_filled": -8.19, "lowest_empty": -5.39}, "HSE06-D3(BJ)": {"highest_filled": -8.8, "lowest_empty": -5.07}}, "dipole_e_Å": -0.13, "other_bonds_since_the_reactants": "Ga76–Br123, Ga85–Br123 and Ga90–F97 formed"}, {"state": "the leaving gas", "is": "a molecule of NH₃", "lengths_Å": {"N91–H124": 1.01}, "stiff_vibrations_per_cm": [1663, 1665, 3447, 3569, 3571], "bonded_neighbours_Å": {"N91": "H122 1.01, H103 1.01, H124 1.01", "H124": "N91 1.01"}, "bader_charges_e": {"N91": -1.23, "H124": 0.41}, "homo_lumo_gap_eV": {"r²SCAN+rVV10": 6.21, "HSE06-D3(BJ)": 6.75}}]}, "structures": {"about": "Positions in Å of the reacting groups and the atoms that hold them, with the vacuum along +z. The minima and saddles are r²SCAN+rVV10's. The slab is periodic in its plane, so two bonded atoms may be printed a cell apart.", "the surface before the step": "N67 0.32 -0.57 14.05; N69 3.09 0.95 14.05; Ga74 -0.05 0.03 15.86; Ga76 2.81 1.59 15.86; N80 -0.98 1.72 15.77; N82 1.88 3.27 15.77; Ga85 2.84 -2.06 17.12; N91 1.51 0.61 16.89; N93 4.51 1.70 16.75; N96 -1.08 -1.35 16.74; H103 1.17 1.28 17.62; H122 1.72 -0.18 17.52", "the surface after the step": "N67 0.32 -0.58 14.05; N69 3.10 0.95 14.04; Ga74 -0.17 -0.04 15.82; Ga76 2.91 1.69 15.79; N80 -0.93 1.69 15.79; N82 1.86 3.27 15.78; Ga85 2.70 -1.89 17.12; N93 4.56 1.73 16.73; N96 -1.13 -1.40 16.75; Br123 1.69 0.40 17.48"}, "run_times": ["search for the lowest product with the learned potential PET-MAD and D3(BJ), 2 runs (122 to 124 atoms): 169 to 322 s each on 16 vCPUs (AMD EPYC, Intel Xeon).", "r²SCAN+rVV10 relaxation in VASP, with the learned potential PET-MAD choosing the steps, 15 runs (120 to 124 atoms): 355 to 1,537 s each on 32 vCPUs (AMD EPYC, Intel Xeon).", "r²SCAN+rVV10 single point in VASP, after a rough start in RPBE, 17 runs (120 to 124 atoms): 292 to 631 s each on 32 vCPUs (AMD EPYC, Intel Xeon).", "r²SCAN+rVV10 relaxation of a molecule in VASP, with the learned potential PET-MAD choosing the steps, 3 runs (2 to 4 atoms): 61 to 81 s each on 8 vCPUs (AMD EPYC).", "r²SCAN+rVV10 single point of a molecule in VASP, after a rough start in RPBE, 3 runs (2 to 4 atoms): 95 to 98 s each on 8 vCPUs (AMD EPYC, Intel Xeon).", "relaxations with the learned potential PET-MAD and D3(BJ) (122 atoms): 240 s on 8 vCPUs (AMD EPYC).", "search for the step's paths with the learned potential PET-MAD and D3(BJ), 2 runs (124 atoms): 5,368 to 9,469 s each on 16 vCPUs (AMD EPYC).", "starts for a second search with the learned potential PET-MAD and D3(BJ), 2 runs (124 atoms): 211 to 349 s each on 8 vCPUs (AMD EPYC).", "searches for saddles and their ends with a learned potential, and not DFT, 2 runs (124 atoms): 102 to 148 s each on one shared H100.", "single points on a second search's paths with the learned potential PET-MAD and D3(BJ), 2 runs (124 atoms): 132 to 158 s each on 4 vCPUs (AMD EPYC, Intel Xeon).", "r²SCAN+rVV10 search for saddles and their ends in VASP, with the learned potential PET-MAD choosing the steps, 2 runs (124 atoms): 43,520 to 44,138 s each on 32 vCPUs (AMD EPYC, Intel Xeon).", "r²SCAN+rVV10 relaxation in VASP, by BFGS steps, 2 runs (120 to 122 atoms): 1,170 to 1,868 s each on 32 vCPUs (AMD EPYC, Intel Xeon).", "rev-vdW-DF2 single point in VASP, after a rough start in RPBE, 6 runs (120 to 124 atoms): 280 to 1,429 s each on 16 vCPUs (AMD EPYC, Intel Xeon).", "RPBE single point in VASP, after a rough start in RPBE, 6 runs (120 to 124 atoms): 245 to 1,064 s each on 16 vCPUs (AMD EPYC, Intel Xeon).", "HSE06-D3(BJ) single point in VASP, after a rough start in RPBE, 6 runs (120 to 124 atoms): 731 to 1,307 s each on 32 vCPUs (AMD EPYC, Intel Xeon).", "rev-vdW-DF2 single point of a molecule in VASP, after a rough start in RPBE, 2 runs (2 to 4 atoms): 32 to 38 s each on 8 vCPUs (AMD EPYC, Intel Xeon).", "RPBE single point of a molecule in VASP, after a rough start in RPBE, 2 runs (2 to 4 atoms): 15 to 20 s each on 8 vCPUs (AMD EPYC, Intel Xeon).", "HSE06-D3(BJ) single point of a molecule in VASP, after a rough start in RPBE, 2 runs (2 to 4 atoms): 23 s each on 8 vCPUs (AMD EPYC).", "r²SCAN+rVV10 force constants by finite differences in VASP, 4 runs (120 to 124 atoms): 6,185 to 11,825 s each on 32 vCPUs (AMD EPYC, Intel Xeon).", "r²SCAN+rVV10 force constants by finite differences in VASP, 2 runs (2 to 4 atoms): 238 to 551 s each on 8 vCPUs (AMD EPYC, Intel Xeon)."]}